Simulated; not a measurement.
{"material": "amorphous SiO₂/largely crystalline HfO₂ with an oxide layer of 50% La and 50% Sm", "family": "dipole layers between amorphous silica and largely crystalline hafnia", "design": {"dopant": "La", "codopant": "Sm", "share": 50}, "added_cations_1e14_per_cm2": {"La": 3.63, "Sm": 3.63}, "method": "Learned potentials made this structure. NEP89 quenched the two films, and PET-MAD relaxed them, and then, with every mass set to 25 u, melted the middle of the stack at 5000 K, held it at 3200 K for 4.5 ps, cooled it to 1400 K in 9 ps and then to 100 K, and relaxed it. r²SCAN in our DFT code at 500 eV (PAW, Γ point, dipole correction) then relaxed it for up to 12 steps, towards 0.12 eV/Å. Atoms tagged 0 stayed where the potentials put them, and those tagged 2 moved as one body. The undoped stacks' and crystalline oxides' values were calculated beforehand in our DFT code, with the same PAW files. A threshold shift is the vacuum step of a blank, which is the same stack with a layer of HfO₂, less this stack's. The learned potential is poor for open 4f shells, so it melted Y in place of Sm, and only the DFT relaxation tells the two apart. There Sm is trivalent, with its 4f electrons held in the core, so their levels are left out of the gap.", "check_against_measurements": "This method missed its check: for six elements, differences between mean shifts were 0.32 V off, where 0.25 was allowed and predicting no change gives 0.44. That supports a large change's direction, and not its size. The other quantities are unchecked. No measured shift was compared for Sm.", "limits": "There is no silicon channel, gate metal or fixed charge, and the layer was put at the interface by hand. The potentials have no explicit long-range electrostatics. PET-MAD's energies favour large dipoles more than r²SCAN's do, so it probably exaggerates differences between layers. The slab's free faces can set its gap. The melt's height is fixed by an assumed volume for each oxide, which the added thickness mostly repeats.", "note": "This is one small glass. Its step scatters from glass to glass by 0.6 to 1.2 V, depending on the layer, so only the mean of many is a prediction. A state's shares are as our DFT code divides it among the atoms, and another division would give other shares.", "caution": "Some of these results are doubtful; see the notes after them.", "zero_of_the_shifts": "The blank only adds HfO₂ to HfO₂, which should shift nothing, yet its vacuum step lies 0.26 ± 0.05 V from that of the stack with no layer, for an unknown cause. So the zero of these shifts is unsure by about that much, and those from the blank were mostly more negative than the measured ones.", "threshold_shift_of_all_cells_V": {"mean": -0.546, "standard_error": 0.072, "cells": 128, "mean_from_the_stack_with_no_layer": -0.282}, "r2SCAN": {"vacuum_step_hafnia_less_silica_eV": -0.242, "slab_gap_eV": 4.094, "highest_filled_state_shares": {"O": 0.96, "Si": 0.0, "Hf": 0.04, "La": 0.0, "Sm": 0.0}, "lowest_empty_state_shares": {"O": 0.09, "Si": 0.01, "Hf": 0.01, "La": 0.89, "Sm": 0.01}, "threshold_shift_V": -1.251, "largest_force_left_eV_per_angstrom": 0.1, "dopants": {"La": {"effective_coordination_number": 4.88, "oxygen_bond_angstrom": 2.42, "share_of_its_oxygens_on_Si": 0.29, "share_of_its_oxygens_on_Hf": 0.59}, "Sm": {"effective_coordination_number": 5.31, "oxygen_bond_angstrom": 2.318, "share_of_its_oxygens_on_Si": 0.37, "share_of_its_oxygens_on_Hf": 0.53}}, "Si_O_Si_bridges": 44, "oxygens_on_one_Si": 8, "O_O_bonds": 0}, "HSE06_on_that_structure": {"vacuum_step_hafnia_less_silica_eV": -0.301, "slab_gap_eV": 5.211}, "structure_from_the_learned_potentials": {"cell_angstrom": [10.5, 10.5, 29.0], "elements": "O Si Si O O Si Si O O Si O O Si O O O O O Si O O O O O O O O O Si O O Si O O O Si Si O O O Si O O O Si O O Si O O Si Si Si O Si O O O O Si O O Si Si Si O Si Si O O O O Hf Hf O Hf Hf O O O Hf Hf O O O O O O O O O O Hf O O O Hf Hf Hf O O O O O O Hf O Hf O O O O O O O O O Hf Hf Hf O O O Hf O O O Hf O O Hf Hf Hf O O Hf O O Hf O O Hf O Hf O O La O La O O O O La O Sm O Sm Sm Sm O O O La", "tags": "10001011111010010011000010101010111011110000100001011100011010100010011012111211221212221212222112122111222112121122222121111112121121222211112211111111111111111111", "positions_angstrom": [[10.167, 0.055, 9.81], [2.773, 7.508, 5.91], [5.548, 6.995, 6.714], [3.584, 1.217, 7.655], [4.884, 9.914, 9.096], [3.217, 6.475, 8.42], [9.787, 5.572, 10.416], [4.58, 6.079, 18.043], [3.284, 0.933, 10.486], [4.201, 0.942, 11.885], [8.542, 2.389, 9.007], [2.497, 7.604, 7.509], [2.634, 4.192, 14.197], [8.548, 8.969, 5.752], [0.393, 4.509, 6.488], [8.619, 6.656, 10.72], [6.854, 7.806, 7.226], [10.115, 5.268, 8.851], [4.17, 0.887, 9.1], [2.225, 7.934, 12.137], [9.142, 8.653, 8.322], [6.147, 5.694, 5.952], [2.276, 0.732, 5.522], [8.913, 0.657, 7.289], [4.821, 2.416, 12.234], [10.33, 0.14, 5.144], [0.119, 0.219, 12.522], [8.212, 4.478, 7.196], [9.547, 0.109, 11.323], [4.796, 1.503, 5.372], [9.412, 4.094, 11.056], [2.027, 4.667, 6.442], [2.974, 6.761, 9.982], [6.525, 8.284, 10.575], [5.288, 2.005, 9.462], [0.05, 9.358, 8.742], [5.623, 3.574, 9.431], [3.061, 5.622, 14.942], [5.498, 10.468, 11.562], [0.639, 6.122, 11.099], [6.69, 4.342, 6.653], [7.545, 0.778, 5.028], [4.416, 7.71, 5.758], [2.776, 3.269, 6.032], [6.089, 9.793, 10.194], [5.593, 3.934, 7.795], [2.401, 5.958, 5.474], [9.656, 5.201, 7.304], [9.346, 6.672, 6.693], [8.735, 1.614, 11.501], [8.824, 0.057, 5.757], [4.682, 4.021, 12.05], [7.808, 7.849, 11.528], [0.901, 8.35, 9.712], [1.202, 10.078, 5.85], [2.55, 5.073, 7.93], [4.798, 6.534, 8.074], [8.696, 9.238, 11.622], [4.592, 4.357, 10.417], [6.364, 1.635, 5.785], [6.973, 3.679, 10.376], [6.475, 1.238, 7.368], [8.41, 2.919, 10.528], [3.366, 1.736, 6.139], [7.773, 1.135, 8.351], [0.888, 9.844, 7.44], [1.655, 7.347, 10.744], [8.456, 7.984, 7.018], [6.737, 3.186, 5.54], [5.712, 4.956, 12.862], [7.35, 0.11, 9.543], [1.851, 8.677, 5.256], [1.238, 2.063, 19.638], [4.546, 2.2, 23.546], [7.806, 4.437, 18.119], [7.374, 9.862, 16.346], [10.381, 7.328, 17.013], [2.795, 1.052, 23.97], [0.434, 8.512, 15.416], [1.0, 0.919, 18.129], [2.793, 10.117, 22.442], [6.299, 10.116, 22.441], [10.379, 7.178, 19.12], [4.546, 3.453, 21.964], [3.217, 4.466, 12.663], [6.298, 8.743, 23.911], [9.796, 8.742, 23.922], [8.057, 8.705, 21.959], [2.631, 10.015, 20.297], [2.794, 6.304, 23.971], [1.401, 8.846, 17.761], [4.546, 0.728, 22.155], [9.794, 4.862, 22.447], [8.046, 5.981, 22.151], [6.297, 1.051, 23.969], [1.465, 6.023, 17.453], [7.918, 9.237, 19.547], [4.546, 7.45, 23.543], [8.31, 3.489, 19.844], [1.038, 8.704, 21.959], [8.048, 3.455, 21.962], [1.465, 0.594, 15.234], [2.375, 7.177, 19.992], [6.373, 8.08, 16.392], [1.045, 0.732, 22.154], [2.793, 4.864, 22.449], [4.545, 5.978, 22.156], [1.059, 8.774, 19.78], [4.514, 8.462, 19.111], [6.298, 3.492, 23.917], [6.092, 0.739, 15.563], [8.048, 0.731, 22.15], [9.161, 9.03, 17.466], [9.871, 4.831, 20.339], [1.045, 3.453, 21.967], [2.792, 8.744, 23.91], [6.296, 6.303, 23.969], [8.048, 2.198, 23.544], [6.296, 4.865, 22.446], [4.827, 3.353, 19.776], [4.547, 8.703, 21.959], [4.006, 10.449, 17.425], [7.278, 7.453, 19.076], [7.001, 6.319, 17.424], [4.751, 3.244, 17.759], [5.926, 5.086, 20.326], [6.243, 10.062, 20.378], [8.047, 7.45, 23.542], [1.528, 3.696, 18.598], [9.792, 3.49, 23.92], [0.263, 10.315, 16.669], [1.121, 5.55, 19.496], [1.042, 7.451, 23.543], [6.553, 2.434, 19.728], [9.793, 6.299, 23.971], [9.796, 10.112, 22.444], [9.796, 1.047, 23.972], [1.044, 5.979, 22.155], [4.42, 6.655, 19.997], [3.435, 3.099, 15.152], [3.434, 1.858, 19.806], [4.43, 10.461, 19.386], [2.796, 3.493, 23.922], [1.045, 2.198, 23.549], [3.126, 4.888, 20.256], [3.547, 8.65, 14.667], [3.639, 8.113, 16.974], [3.372, 0.446, 13.155], [10.026, 2.145, 14.067], [7.293, 7.31, 12.945], [9.074, 0.618, 15.774], [8.716, 6.419, 16.29], [7.11, 0.001, 18.114], [4.22, 7.007, 13.31], [9.808, 9.752, 20.269], [7.547, 5.441, 14.254], [8.256, 3.451, 14.626], [1.602, 9.457, 13.704], [3.853, 0.9, 15.39], [3.179, 4.516, 17.034], [9.72, 2.185, 19.734], [6.253, 5.116, 15.895], [1.088, 3.795, 14.164], [6.835, 2.88, 16.592]]}, "structure_after_r2SCAN": {"cell_angstrom": [10.5, 10.5, 29.0], "elements": "O Si Si O O Si Si O O Si O O Si O O O O O Si O O O O O O O O O Si O O Si O O O Si Si O O O Si O O O Si O O Si O O Si Si Si O Si O O O O Si O O Si Si Si O Si Si O O O O Hf Hf O Hf Hf O O O Hf Hf O O O O O O O O O O Hf O O O Hf Hf Hf O O O O O O Hf O Hf O O O O O O O O O Hf Hf Hf O O O Hf O O O Hf O O Hf Hf Hf O O Hf O O Hf O O Hf O Hf O O La O La O O O O La O Sm O Sm Sm Sm O O O La", "tags": "10001011111010010011000010101010111011110000100001011100011010100010011012111211221212221212222112122111222112121122222121111112121121222211112211111111111111111111", "positions_angstrom": [[10.131, 0.1, 9.736], [2.773, 7.508, 5.91], [5.548, 6.995, 6.714], [3.584, 1.217, 7.655], [4.856, 9.942, 9.071], [3.217, 6.475, 8.42], [9.758, 5.604, 10.408], [4.445, 6.252, 17.788], [3.23, 1.016, 10.416], [4.123, 1.054, 11.822], [8.495, 2.434, 8.966], [2.497, 7.604, 7.509], [2.306, 4.477, 13.894], [8.548, 8.969, 5.752], [0.393, 4.509, 6.488], [8.576, 6.686, 10.696], [6.854, 7.806, 7.226], [10.115, 5.268, 8.851], [4.165, 0.92, 9.091], [2.268, 7.968, 12.073], [9.142, 8.653, 8.322], [6.147, 5.694, 5.952], [2.276, 0.732, 5.522], [8.913, 0.657, 7.289], [4.706, 2.543, 12.173], [10.33, 0.14, 5.144], [0.027, 0.395, 12.386], [8.212, 4.478, 7.196], [9.456, 0.19, 11.221], [4.796, 1.503, 5.372], [9.353, 4.13, 11.028], [2.027, 4.667, 6.442], [2.952, 6.744, 9.965], [6.486, 8.339, 10.485], [5.311, 2.009, 9.455], [0.05, 9.358, 8.742], [5.578, 3.59, 9.411], [2.841, 5.875, 14.626], [5.432, 10.554, 11.528], [0.595, 6.168, 11.1], [6.69, 4.342, 6.653], [7.545, 0.778, 5.028], [4.416, 7.71, 5.758], [2.776, 3.269, 6.032], [6.042, 9.852, 10.177], [5.593, 3.934, 7.795], [2.401, 5.958, 5.474], [9.656, 5.201, 7.304], [9.346, 6.672, 6.693], [8.592, 1.655, 11.414], [8.824, 0.057, 5.757], [4.469, 4.144, 11.928], [7.759, 7.92, 11.44], [0.901, 8.374, 9.716], [1.202, 10.078, 5.85], [2.55, 5.073, 7.93], [4.798, 6.534, 8.074], [8.68, 9.282, 11.542], [4.476, 4.375, 10.28], [6.364, 1.635, 5.785], [6.92, 3.77, 10.338], [6.475, 1.238, 7.368], [8.333, 2.982, 10.478], [3.366, 1.736, 6.139], [7.773, 1.135, 8.351], [0.888, 9.844, 7.44], [1.658, 7.347, 10.731], [8.456, 7.984, 7.018], [6.737, 3.186, 5.54], [5.473, 5.124, 12.708], [7.339, 0.127, 9.539], [1.851, 8.677, 5.256], [1.004, 2.234, 19.402], [4.34, 2.367, 23.25], [7.574, 4.613, 17.849], [7.113, 9.966, 16.054], [10.089, 7.477, 16.809], [2.589, 1.218, 23.674], [0.139, 8.652, 15.224], [0.747, 1.093, 17.899], [2.587, 10.284, 22.147], [6.093, 10.283, 22.145], [10.142, 7.353, 18.908], [4.34, 3.62, 21.668], [2.952, 4.537, 12.383], [6.092, 8.91, 23.615], [9.59, 8.909, 23.626], [7.851, 8.872, 21.664], [2.414, 10.19, 20.019], [2.588, 6.471, 23.676], [1.102, 9.028, 17.521], [4.34, 0.895, 21.86], [9.588, 5.029, 22.151], [7.84, 6.148, 21.856], [6.091, 1.218, 23.673], [1.206, 6.221, 17.201], [7.704, 9.38, 19.243], [4.34, 7.617, 23.247], [8.086, 3.685, 19.572], [0.832, 8.871, 21.664], [7.842, 3.622, 21.667], [1.16, 0.778, 15.053], [2.192, 7.365, 19.656], [6.133, 8.161, 16.035], [0.839, 0.899, 21.858], [2.586, 5.031, 22.154], [4.338, 6.145, 21.861], [0.834, 8.956, 19.534], [4.338, 8.643, 18.883], [6.091, 3.659, 23.622], [5.88, 0.866, 15.294], [7.842, 0.898, 21.855], [8.864, 9.172, 17.259], [9.656, 5.002, 20.058], [0.839, 3.62, 21.671], [2.586, 8.911, 23.615], [6.09, 6.47, 23.674], [7.842, 2.365, 23.249], [6.09, 5.032, 22.15], [4.604, 3.506, 19.477], [4.341, 8.87, 21.664], [3.731, 10.606, 17.251], [6.99, 7.608, 18.822], [6.665, 6.443, 17.19], [4.518, 3.294, 17.449], [5.731, 5.235, 20.039], [6.07, 10.237, 20.105], [7.841, 7.617, 23.246], [1.28, 3.871, 18.358], [9.586, 3.657, 23.625], [-0.029, 10.481, 16.469], [0.908, 5.73, 19.237], [0.836, 7.618, 23.248], [6.332, 2.595, 19.399], [9.587, 6.466, 23.676], [9.59, 10.279, 22.149], [9.59, 1.214, 23.676], [0.837, 6.146, 21.86], [4.245, 6.839, 19.751], [3.014, 3.333, 14.856], [3.206, 2.037, 19.558], [4.246, 10.634, 19.159], [2.59, 3.66, 23.626], [0.839, 2.364, 23.253], [2.937, 5.069, 19.947], [3.407, 8.89, 14.609], [3.298, 8.285, 16.84], [3.225, 0.552, 13.025], [9.916, 2.302, 13.911], [7.173, 7.474, 12.852], [8.797, 0.756, 15.577], [8.465, 6.546, 16.068], [6.784, 0.106, 17.811], [4.323, 7.263, 13.338], [9.591, 9.946, 19.983], [7.491, 5.537, 14.119], [8.095, 3.468, 14.502], [1.423, 9.512, 13.557], [3.612, 1.134, 15.254], [2.946, 4.685, 16.748], [9.474, 2.371, 19.444], [6.0, 5.209, 15.65], [0.73, 4.213, 13.882], [6.679, 2.926, 16.409]]}, "notes_on_the_results": {"known_limit": "Where our DFT code holds a lanthanide's 4f shell in the core, it uses pslibrary's PAW files with an added f projector. That projector was set by agreement with VASP, so a repeat in VASP isn't wholly independent. "}, "run_times": ["melt and quench of 2 cells with the learned potential PET-MAD, 64 runs (164 atoms): 2,513 to 6,662 s each on 4 vCPUs (AMD EPYC, Intel Xeon).", "r²SCAN relaxation in our DFT code, 128 runs (164 atoms): 166 to 1,082 s each on 16 vCPUs (AMD EPYC, Intel Xeon).", "HSE06 single point in our DFT code, 4 runs (164 atoms): 564 to 1,004 s each on 16 vCPUs (AMD EPYC, Intel Xeon)."]}